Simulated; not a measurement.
{"formula": "CaLa2YSb4", "space_group": "P2/m", "property": "Bader charges", "method": {"name": "r²SCAN+rVV10, with Bader's analysis of the density", "program": "our DFT code", "known_error": "In our tests on over 100 crystals, our DFT code's and VASP's mean charges of an element differed by 0.01 e in the median, and by about 0.3 e at most, in perchlorates, where our DFT code's match a calculation with all the electrons."}, "notes": ["A Bader charge is not an oxidation state: in a salt it's usually smaller, and in an alloy it also counts how the atoms share the space.", "Our own script averages the atoms' charges, and gives any maximum of the density on a bond between two like atoms of a non-metal or metalloid to those atoms.", "Electrons between the atoms, as in an electride, count as an atom's unless the density has a maximum there.", "The values leave out spin–orbit coupling."], "structure": {"cell": {"a": 7.755, "b": 4.545, "c": 7.906, "beta": 109.7}, "sites": [["Ca", "1a", 0, 0, 0], ["La", "1e", 0.5, 0.5, 0], ["La", "1g", 0.5, 0, 0.5], ["Y", "1f", 0, 0.5, 0.5], ["Sb", "2m", 0.2388, 0, 0.7421], ["Sb", "2n", 0.2419, 0.5, 0.2522]], "relaxed_in": "r²SCAN+rVV10", "starting_structure": "a calculated one from the Alexandria database"}, "values": {"mean_charges_e": {"Ca": 1.4, "La": 1.58, "Y": 1.75, "Sb": -1.58}, "mean_basin_volumes_Å3": {"Ca": 14.9, "La": 24.2, "Y": 17.5, "Sb": 45.4}}, "ground_state": {"method": "r²SCAN+rVV10", "program": "our DFT code", "energy_above_hull_meV_per_atom": 66, "magnetic_order": "none"}, "run_times": {"this_property": ["Our DFT code, r²SCAN+rVV10 single point with Bader charges (8 atoms, 336 k-points): 17 s on 16 vCPUs (AMD EPYC)."]}}